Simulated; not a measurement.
{"what": "the Al 2p XPS line, atom by atom", "series": ["the Al 2p line in this stack, by the atom's bonds and depth, with typical atoms of the commonest and the most unlike bondings", "the Al 2p line of Al in each bonding at an interface, from that of the amorphous Al₂O₃ there, by the stack"], "stack": "Al₂O₃ on As-terminated GaAs(001)", "model": "The clean cell has 242 atoms and is 11.3 × 11.3 Å in the plane. It repeats 19 Å of GaAs and 12 Å of amorphous Al₂O₃, with no vacuum. The cell is a periodic stack of 19 Å of GaAs(001), at its own r²SCAN lattice in the plane, and 12 Å of amorphous Al₂O₃, of about 3.1 g/cm³. The channel's two faces have 12 As–Al and 4 As–H bonds, and 4 As–As between their own atoms. The film has just enough oxygen to close every shell. The learned potentials NEP89 and PET-MAD melted the film and cooled it over about 110 ps, with restraints that kept the faces' chosen bonds, the layers and a small dipole, and kept it from crystallising. It was chosen from several such quenches for a clean gap and a weak field in the channel, in r²SCAN. r²SCAN made and undid 24 defects in it, to let it settle, and relaxed its atoms and its period. A real interface has many local structures, and this is only one model. Its faces' As was allowed to bond to the film's metal but not to O, which sets a large dipole. Eight As atoms there are threefold. In HSE06 the film's bands, and probably its defects' levels with them, lie 1.0 eV lower against the channel than on a cation-terminated (001) face, and the barrier for electrons is 0.4 eV in place of 1.4. Measured barriers are nearer the latter.", "method": "XPS binding energies by ΔSCF in VASP 6.6.1, with plane waves to 420 eV and PAW potentials, in the screened hybrid HSE06, the meta-GGA r²SCAN and the GGA PBEsol, each self-consistent. A binding energy is the total energy with one core electron taken from one atom, less the ground state's, with the atoms held. The valence electrons relax about the hole. The hole is spherical and has no spin, and the other core electrons are frozen, so there are no multiplets, spin–orbit splittings, satellites or widths. The structures were relaxed beforehand in our DFT code's HSE06. The runs have the one k-point (¼, ¼, ¼). The electron leaves the cell, and the hole's periodic images are removed by this study's own solution of Komsa and Pasquarello's model, with the layers' calculated optical permittivities. That leaves a lone hole at its nearest interface, with the thick layer on each side going on for ever, and with any layer of under 8.5 Å between them as it is. No layer has free carriers. The PAW files are Al_GW, As_GW, Ga_d, H and O. VASP's warning from BRMIX comes once, as a charged cell's run starts from neutral atoms' densities, and is harmless there. Where mixing didn't settle, a run went on by direct minimisation, and any error from FEXCP is that first try's.", "known_errors": "Against measurements, this study's HSE06 values (r²SCAN's at metals) were off on average by 0.32 eV (28.4%) in 55 shifts of atoms at interfaces or defects (with the right sign in 50 of the 51 of 0.3 eV or more), 0.33 eV (12.1%) in 16 shifts between layers (with the right sign in 16 of the 16 of 0.3 eV or more) and 0.42 eV (42% of a typical shift of 1 eV) in 38 lines counted from another element's or from a metal's Fermi level. Our marks are 25% with nine right signs in ten for each of the first two groups, and 0.5 eV for the third. By those, the first misses. Without GeO₂'s values, whose miss led us to change Ge's PAW file, the first group was 0.29 eV (26.6%) off, and the first misses. 49 more measured values have no calculated one. A measured peak's assignment to a bonding is itself often inferred, and some were measured on another shell, as Ga's and Ge's 3d. As a test of the frozen core, HSE06's shifts between gas molecules were set against all-electron ΔSCF in PySCF: Al 2p was, on average over 2 shifts, 0.15 eV (12%) off. In r²SCAN, a cell of twice the area moved six shifts in three clean stacks by up to 0.04 eV (4% of a shift of 1 eV), and a 4 × 4 mesh of k-points by up to 0.01. A shift between two layers includes this model's interface dipole. Its error can only be judged from the band offsets, which have the functional's own error too. In our DFT code's HSE06 its barrier for holes from GaAs into amorphous Al₂O₃, as a mean over its interfaces, is 1.01 eV (36%) over the median of 3 laboratories' measurements, which span 0.7 eV.", "notes": ["No value is given where the far atoms' levels don't move as a lone hole would move them, so that its images can't be removed. That is so in PBEsol for Al207 and Al182."], "conventions": "A shift is positive where the binding energy is higher, and counts from a layer's mean line in the clean stack: Al 2p from that of the amorphous Al₂O₃. A mean line is that of the layer's regular inner atoms, with their mean initial state and the mean screening of up to three of them. A shift's initial-state part is that of the core's Kohn–Sham level in the ground state, and its final-state part is the rest, which comes from how the hole is screened. Each binding energy is calculated as a difference from the same line in a gas, and put on an absolute scale by the measured Al 2p at 79.33 eV in Al(C₅H₇O₂)₃ (as given in Schaaf, Lawrence Berkeley Laboratory preprint LBL-4176, 1975, on an old scale that is probably about 0.2 eV low). A shift uses no measured value. The valence edge of GaAs is its bulk's, at the layer's middle in the clean stack, in each functional's own bands, and a crystal's includes spin–orbit coupling. Its distance from this cell's last filled level is our DFT code's, with r²SCAN's for PBEsol. A measurement from the Fermi level is higher by that level's height over the edge. An IAO charge is an atom's charge in our DFT code's intrinsic atomic orbitals, in HSE06, without the hole. Atoms keep their numbers in the clean stack. A depth counts from the plane that divides two layers, which an interface's own atoms can lie on either side of. Interface 1 is the upper As-terminated (001) face of GaAs under Al₂O₃. Interface 2 is the lower As-terminated (001) face of GaAs under Al₂O₃.", "mean_lines": [{"line": "Al 2p", "layer": "amorphous Al₂O₃", "inner_atoms": 25, "of_which_a_hole_counts_in_the_mean": 3, "shift_eV": "the zero", "Al 2p binding energy from the valence edge of GaAs, eV": {"HSE06": 75.7, "r²SCAN": 75.87, "PBEsol": 75.88}, "standard_deviation_of_their_initial_state_shifts_in_PBEsol_eV": 0.4, "slope_of_the_layer's_initial_state_shifts_along_z_in_PBEsol_eV_per_nm": -0.08, "part of the line that is screening by the other layers, in the continuum model, eV": -0.16}], "atoms_with_a_hole": [{"atom": "Al213", "place": "0.3 Å into the amorphous Al₂O₃ from interface 1", "bonds_angstrom": {"O168": 1.763, "O126": 1.861, "As102": 2.414, "As103": 2.466}, "iao_charge": 0.83, "Al 2p shift, eV": {"HSE06": -2.01, "r²SCAN": -2.01, "PBEsol": -1.81}, "parts_of_PBEsol's_shift_eV": {"initial_state": -0.69, "final_state": -1.12}}, {"atom": "Al242", "place": "1.3 Å into the amorphous Al₂O₃ from interface 1", "bonds_angstrom": {"O155": 1.8, "O189": 1.814, "O188": 1.831, "As100": 2.412}, "iao_charge": 1.1, "Al 2p shift, eV": {"HSE06": -0.55, "r²SCAN": -0.57, "PBEsol": -0.5}, "parts_of_PBEsol's_shift_eV": {"initial_state": 0.3, "final_state": -0.8}}, {"atom": "Al127", "place": "2.2 Å into the amorphous Al₂O₃ from interface 1", "bonds_angstrom": {"O176": 1.861, "O193": 1.892, "O183": 1.894, "O136": 1.895, "O155": 1.95}, "iao_charge": 1.21, "Al 2p shift, eV": {"HSE06": -0.36, "r²SCAN": -0.38, "PBEsol": -0.38}, "parts_of_PBEsol's_shift_eV": {"initial_state": 0.19, "final_state": -0.57}}, {"atom": "Al134", "place": "2.3 Å into the amorphous Al₂O₃ from interface 1", "bonds_angstrom": {"O183": 1.754, "O201": 1.773, "O112": 1.792, "O188": 1.802}, "iao_charge": 1.35, "Al 2p shift, eV": {"HSE06": 0.12, "r²SCAN": 0.1, "PBEsol": 0.08}, "parts_of_PBEsol's_shift_eV": {"initial_state": 0.29, "final_state": -0.21}}, {"atom": "Al190", "place": "5.2 Å into the amorphous Al₂O₃ from interface 1", "bonds_angstrom": {"O199": 1.735, "O201": 1.769, "O156": 1.802, "O131": 1.994, "O172": 2.084}, "iao_charge": 1.35, "Al 2p shift, eV": {"HSE06": 0.08, "r²SCAN": 0.08, "PBEsol": 0.07}, "parts_of_PBEsol's_shift_eV": {"initial_state": 0.04, "final_state": 0.03}}, {"atom": "Al182", "place": "6.1 Å into the amorphous Al₂O₃ from interface 2", "bonds_angstrom": {"O111": 1.837, "O166": 1.859, "O122": 1.872, "O187": 1.921, "O145": 1.993, "O239": 2.033}, "iao_charge": 1.3, "Al 2p shift, eV": {"HSE06": -0.04, "r²SCAN": 0.0}}, {"atom": "Al207", "place": "5.9 Å into the amorphous Al₂O₃ from interface 2", "bonds_angstrom": {"O222": 1.802, "O129": 1.86, "O120": 1.873, "O205": 1.905, "O109": 2.062}, "iao_charge": 1.35, "Al 2p shift, eV": {"HSE06": 0.63, "r²SCAN": 0.63}}, {"atom": "Al216", "place": "4.3 Å into the amorphous Al₂O₃ from interface 2", "bonds_angstrom": {"O194": 1.736, "O177": 1.78, "O145": 1.786, "O122": 1.789}, "iao_charge": 1.33, "Al 2p shift, eV": {"HSE06": -0.63, "r²SCAN": -0.6, "PBEsol": -0.59}, "parts_of_PBEsol's_shift_eV": {"initial_state": -0.54, "final_state": -0.05}}, {"atom": "Al153", "place": "1.9 Å into the amorphous Al₂O₃ from interface 2", "bonds_angstrom": {"O202": 1.733, "O130": 1.759, "O157": 1.809, "O143": 1.85}, "iao_charge": 1.36, "Al 2p shift, eV": {"HSE06": -0.36, "r²SCAN": -0.36, "PBEsol": -0.32}, "parts_of_PBEsol's_shift_eV": {"initial_state": -0.14, "final_state": -0.18}}, {"atom": "Al184", "place": "1.8 Å into the amorphous Al₂O₃ from interface 2", "bonds_angstrom": {"O196": 1.861, "O215": 1.866, "O125": 1.877, "O208": 1.894, "O181": 1.94, "As3": 2.785}, "iao_charge": 1.18, "Al 2p shift, eV": {"HSE06": -0.8, "r²SCAN": -0.78, "PBEsol": -0.77}, "parts_of_PBEsol's_shift_eV": {"initial_state": -0.23, "final_state": -0.54}}, {"atom": "Al185", "place": "0.9 Å into the amorphous Al₂O₃ from interface 2", "bonds_angstrom": {"O143": 1.8, "O227": 1.814, "O233": 1.824, "As7": 2.412}, "iao_charge": 1.08, "Al 2p shift, eV": {"HSE06": -0.97, "r²SCAN": -0.98, "PBEsol": -0.88}, "parts_of_PBEsol's_shift_eV": {"initial_state": -0.07, "final_state": -0.81}}], "agreement_of_the_functionals_on_those_shifts": {"margin": 0.1, "all methods": {"on_each_atom's_sign": {"agree": 8, "disagree": 0, "too_close_to_tell": 3}, "on_each_pair's_order": {"agree": 50, "disagree": 0, "too_close_to_tell": 5}}, "r²SCAN against HSE06": {"on_each_atom's_sign": {"agree": 8, "disagree": 0, "too_close_to_tell": 3}, "on_each_pair's_order": {"agree": 50, "disagree": 0, "too_close_to_tell": 5}, "mean_difference": 0.00182, "mean_absolute_difference_as_percent_of_the_mean_size": 2.4, "mean_absolute_difference_in_changes_between_atoms_as_percent_of_their_mean_size": 3.0}, "PBEsol against HSE06": {"on_each_atom's_sign": {"agree": 7, "disagree": 0, "too_close_to_tell": 2}, "on_each_pair's_order": {"agree": 33, "disagree": 0, "too_close_to_tell": 3}, "mean_difference": 0.0422, "mean_absolute_difference_as_percent_of_the_mean_size": 8.8, "mean_absolute_difference_in_changes_between_atoms_as_percent_of_their_mean_size": 11.1}}, "PBEsol's initial-state shifts of all the Al atoms, with no hole": [{"layer": "amorphous Al₂O₃", "bonded_to": "two As and two O", "atoms": 1, "mean_eV": -0.69}, {"layer": "amorphous Al₂O₃", "bonded_to": "three O and one As", "atoms": 8, "mean_eV": 0.12, "range_eV": [-0.37, 0.53]}, {"layer": "amorphous Al₂O₃", "bonded_to": "five O and one As", "atoms": 2, "mean_eV": 0.07, "range_eV": [-0.23, 0.37]}, {"layer": "amorphous Al₂O₃", "bonded_to": "four O", "atoms": 26, "mean_eV": 0.06, "range_eV": [-0.93, 0.66]}, {"layer": "amorphous Al₂O₃", "bonded_to": "five O", "atoms": 18, "mean_eV": 0.12, "range_eV": [-0.19, 0.56]}, {"layer": "amorphous Al₂O₃", "bonded_to": "six O", "atoms": 1, "mean_eV": -0.04}], "median minutes for one hole on 32 CPUs, with each functional starting from the last one's orbitals": {"PBEsol": 4.8, "r²SCAN": 6.5, "HSE06": 34.0}, "run_times": ["single points of the ground state in VASP, in PBEsol, then r²SCAN, then HSE06 (242 atoms): 5,485 s on 32 vCPUs (AMD EPYC).", "single points with a core hole in VASP, in PBEsol, then r²SCAN, then HSE06, 11 runs (242 atoms): 1,818 to 4,175 s each on 32 vCPUs (AMD EPYC)."]}